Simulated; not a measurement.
{"series": "CH3C(C)C(CH2)CH3*, on the clean faces of conductors", "what_changes": "the face", "about": "These values are gathered from the members' own records, and the series may have further members that aren't given here. A pair of members is compared in the methods that have both. The methods disagree on it if two put it in opposite orders, each by more than any stated margin, and it's otherwise too close to tell if one is within that margin. Signs are counted likewise. A percentage is null where the mean size is within the margin. Agreement between methods doesn't show that they're right.", "quantities": [{"quantity": "the energy of 6 CH4(g) → CH3C(C)C(CH2)CH3* + 8 H2(g), in eV", "methods_and_checks": ["Plane-wave PAW DFT. rev-vdW-DF2 made the structures and vibrations, from starts that learned potentials proposed, and r²SCAN+rVV10, optB88-vdW and RPBE are single points on those structures. optB88-vdW is close kin to rev-vdW-DF2, so their agreement shows little, and RPBE has no dispersion, so it binds large fragments too weakly. A star marks what is adsorbed. Each fragment is alone in its cell on a clean face, where a film that grows is crowded and rough. Energies are electronic, with no zero-point energy unless they say so. Against 9 binding energies of H, O and small molecules on Ru, Rh and Ir, derived from measurements, the mean absolute error was 0.33 eV (29% of the mean size) in rev-vdW-DF2, 0.49 (43%) in r²SCAN+rVV10, 0.33 (29%) in optB88-vdW and 0.29 (25%) in RPBE. In rev-vdW-DF2, all of them were too strong. RPBE's error is mostly that of NH₃ and two alkanes, which it binds too weakly or not at all. In rev-vdW-DF2, 7 differences between them of over 0.2 eV (0.61 on average) were 25% off, and 100% had the right sign. So rev-vdW-DF2 missed our pass mark (0.2 eV and 25%, with differences under 50% off and 85% right in sign). Trends between faces are barely tested. No measured case had a halogen, a precursor or a large ligand, or was on Mo or a compound."], "members": [{"member": "CsCl-type RuSi(110)", "rev-vdW-DF2": 5.39, "r²SCAN+rVV10": 6.07, "optB88-vdW": 5.32, "RPBE": 7.56}, {"member": "Ru(0001)", "rev-vdW-DF2": 3.75, "r²SCAN+rVV10": 4.18, "optB88-vdW": 3.9, "RPBE": 6.05}, {"member": "Ru(10-15)", "rev-vdW-DF2": 3.31, "r²SCAN+rVV10": 3.66, "optB88-vdW": 3.45, "RPBE": 5.71}], "agreement": {"margin": 0.05, "all methods but RPBE": {"on_each_member's_sign": {"agree": 3, "disagree": 0}, "on_each_pair's_order": {"agree": 3, "disagree": 0}}, "all methods": {"on_each_member's_sign": {"agree": 3, "disagree": 0}, "on_each_pair's_order": {"agree": 3, "disagree": 0}}, "r²SCAN+rVV10 against rev-vdW-DF2": {"on_each_member's_sign": {"agree": 3, "disagree": 0}, "on_each_pair's_order": {"agree": 3, "disagree": 0}, "mean_difference": 0.487, "mean_absolute_difference_as_percent_of_the_mean_size": 11.7, "mean_absolute_difference_in_changes_between_members_as_percent_of_their_mean_size": 15.9}, "optB88-vdW against rev-vdW-DF2": {"on_each_member's_sign": {"agree": 3, "disagree": 0}, "on_each_pair's_order": {"agree": 3, "disagree": 0}, "mean_difference": 0.0733, "mean_absolute_difference_as_percent_of_the_mean_size": 2.9, "mean_absolute_difference_in_changes_between_members_as_percent_of_their_mean_size": 10.6}, "RPBE against rev-vdW-DF2": {"on_each_member's_sign": {"agree": 3, "disagree": 0}, "on_each_pair's_order": {"agree": 3, "disagree": 0}, "mean_difference": 2.29, "mean_absolute_difference_as_percent_of_the_mean_size": 55.2, "mean_absolute_difference_in_changes_between_members_as_percent_of_their_mean_size": 11.1}}}]}